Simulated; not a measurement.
{"material": "amorphous SiO₂/largely crystalline HfO₂ with an oxide layer of 75% Ac and 25% Pm", "family": "dipole layers between amorphous silica and largely crystalline hafnia", "design": {"dopant": "Ac", "codopant": "Pm", "share": 25}, "added_cations_1e14_per_cm2": {"Ac": 5.44, "Pm": 1.81}, "method": "Learned potentials made this structure. NEP89 quenched the two films, and PET-MAD relaxed them, and then, with every mass set to 25 u, melted the middle of the stack at 5000 K, held it at 3200 K for 4.5 ps, cooled it to 1400 K in 9 ps and then to 100 K, and relaxed it. r²SCAN in our DFT code at 500 eV (PAW, Γ point, dipole correction) then relaxed it for up to 12 steps, towards 0.12 eV/Å. Atoms tagged 0 stayed where the potentials put them, and those tagged 2 moved as one body. The undoped stacks' and crystalline oxides' values were calculated beforehand in our DFT code, with the same PAW files. A threshold shift is the vacuum step of a blank, which is the same stack with a layer of HfO₂, less this stack's. The learned potential is poor for open 4f shells, so it melted La in place of Pm, and only the DFT relaxation tells the two apart. There Pm is trivalent, with its 4f electrons held in the core, so their levels are left out of the gap.", "check_against_measurements": "This method missed its check: for six elements, differences between mean shifts were 0.32 V off, where 0.25 was allowed and predicting no change gives 0.44. That supports a large change's direction, and not its size. The other quantities are unchecked. No measured shift was compared for Ac. No measured shift was compared for Pm.", "limits": "There is no silicon channel, gate metal or fixed charge, and the layer was put at the interface by hand. The potentials have no explicit long-range electrostatics. PET-MAD's energies favour large dipoles more than r²SCAN's do, so it probably exaggerates differences between layers. The slab's free faces can set its gap. The melt's height is fixed by an assumed volume for each oxide, which the added thickness mostly repeats.", "note": "This is one small glass. Its step scatters from glass to glass by 0.6 to 1.2 V, depending on the layer, so only the mean of many is a prediction. A state's shares are as our DFT code divides it among the atoms, and another division would give other shares.", "caution": "Some of these results are doubtful; see the notes after them.", "zero_of_the_shifts": "The blank only adds HfO₂ to HfO₂, which should shift nothing, yet its vacuum step lies 0.26 ± 0.05 V from that of the stack with no layer, for an unknown cause. So the zero of these shifts is unsure by about that much, and those from the blank were mostly more negative than the measured ones.", "threshold_shift_of_all_cells_V": {"mean": -0.536, "standard_error": 0.059, "cells": 127, "mean_from_the_stack_with_no_layer": -0.267}, "r2SCAN": {"vacuum_step_hafnia_less_silica_eV": -0.724, "slab_gap_eV": 4.058, "highest_filled_state_shares": {"O": 0.95, "Si": 0.02, "Hf": 0.02, "Ac": 0.01, "Pm": 0.0}, "lowest_empty_state_shares": {"O": 0.64, "Si": 0.04, "Hf": 0.08, "Ac": 0.17, "Pm": 0.07}, "threshold_shift_V": -0.698, "largest_force_left_eV_per_angstrom": 0.098, "dopants": {"Ac": {"effective_coordination_number": 5.43, "oxygen_bond_angstrom": 2.535, "share_of_its_oxygens_on_Si": 0.48, "share_of_its_oxygens_on_Hf": 0.58}, "Pm": {"effective_coordination_number": 5.23, "oxygen_bond_angstrom": 2.352, "share_of_its_oxygens_on_Si": 0.7, "share_of_its_oxygens_on_Hf": 0.4}}, "Si_O_Si_bridges": 40, "oxygens_on_one_Si": 16, "O_O_bonds": 0}, "structure_from_the_learned_potentials": {"cell_angstrom": [10.5, 10.5, 30.0], "elements": "O O Si O O O O O O Si Si O Si Si Si O O O Si O O O Si O O O Si Si O O Si O O O Si O Si O O Si O O O O O Si O Si O Si Si O O Si Si Si O O O O O Si O O O O Si Si O O O O Hf Hf O Hf O O Hf O Hf O O Hf Hf O Hf O Hf O O O O O O Hf O O O O O Hf O Hf O O Hf Hf O O Hf O O O O O O O O O Hf O O O O Hf O O Hf Hf Hf O O Hf O Hf Hf O O O O O Hf O O Ac O O Ac Pm O Ac O O Pm O O O O O O Ac Ac Ac", "tags": "10000100011111010100010000011110100100011101110110011100100100010010101011121212111122212122221111112211112121212221212212112212111122222222112211111111111111111111", "positions_angstrom": [[5.474, 4.263, 10.296], [2.27, 1.735, 8.483], [4.449, 5.534, 6.285], [8.019, 7.15, 5.292], [8.524, 3.012, 6.517], [1.413, 7.286, 10.909], [5.318, 6.712, 5.544], [0.569, 9.319, 8.733], [6.514, 10.289, 7.783], [3.032, 0.811, 9.571], [1.226, 7.451, 12.542], [5.883, 8.676, 9.894], [2.605, 1.708, 12.435], [5.826, 2.369, 15.871], [6.81, 8.898, 8.6], [9.729, 4.033, 13.671], [5.598, 1.404, 5.92], [8.333, 9.051, 9.227], [6.651, 0.181, 6.185], [6.735, 7.722, 7.49], [9.37, 0.597, 7.936], [6.924, 2.031, 14.722], [8.494, 4.187, 7.63], [1.124, 5.967, 8.408], [9.398, 8.479, 6.983], [2.342, 7.92, 7.261], [1.857, 1.486, 6.895], [9.632, 3.893, 10.256], [4.578, 1.185, 9.916], [2.392, 6.637, 13.358], [10.477, 2.888, 12.841], [7.057, 4.287, 8.33], [6.642, 2.145, 11.377], [2.818, 5.676, 6.191], [5.484, 4.293, 8.675], [4.656, 1.279, 16.161], [4.62, 2.615, 6.418], [8.17, 0.663, 5.748], [8.886, 5.684, 7.213], [5.919, 8.693, 11.517], [1.599, 8.968, 13.037], [4.806, 7.699, 12.112], [1.88, 10.378, 6.663], [2.753, 5.107, 10.411], [8.142, 4.37, 10.799], [1.427, 5.891, 10.025], [4.791, 5.529, 7.88], [5.908, 5.466, 15.751], [10.163, 1.427, 13.507], [1.972, 9.331, 7.896], [1.638, 6.504, 6.941], [10.002, 2.691, 11.263], [1.66, 3.032, 12.686], [6.715, 3.789, 11.29], [9.27, 1.555, 6.613], [6.573, 7.714, 5.87], [10.252, 7.106, 13.006], [0.367, 1.914, 6.336], [4.869, 4.063, 5.685], [6.372, 4.547, 12.633], [4.868, 2.918, 8.019], [9.285, 6.987, 6.331], [3.149, 9.836, 8.888], [5.012, 6.317, 14.689], [9.59, 3.572, 8.658], [6.321, 9.27, 5.398], [5.233, 1.312, 11.364], [9.541, 9.507, 8.239], [4.185, 2.215, 12.276], [3.066, 2.214, 6.098], [0.069, 5.144, 10.586], [0.346, 6.641, 5.94], [6.782, 7.017, 18.913], [8.384, 4.374, 20.577], [10.12, 0.205, 20.998], [3.133, 0.671, 23.17], [8.394, 0.465, 19.009], [8.383, 9.763, 22.692], [4.849, 9.878, 20.513], [6.632, 7.358, 24.705], [10.115, 1.734, 19.404], [8.427, 3.019, 18.974], [10.108, 5.638, 21.019], [6.508, 2.013, 19.264], [10.133, 5.919, 23.182], [3.129, 4.545, 24.655], [8.386, 3.254, 24.278], [3.96, 8.712, 16.655], [4.884, 8.506, 24.276], [5.218, 0.361, 18.729], [1.384, 7.035, 22.889], [4.882, 1.789, 22.885], [4.883, 7.037, 22.887], [3.131, 9.795, 24.638], [0.321, 7.48, 17.439], [8.168, 9.716, 20.572], [5.264, 3.908, 15.738], [0.947, 0.016, 18.814], [1.6, 2.538, 19.53], [8.826, 8.2, 19.46], [10.131, 7.357, 24.704], [3.133, 5.918, 23.182], [3.142, 0.43, 21.085], [1.296, 4.224, 20.574], [3.371, 8.879, 19.639], [1.139, 5.24, 18.846], [6.632, 5.921, 23.179], [5.029, 4.634, 20.536], [10.137, 2.104, 24.698], [6.412, 8.564, 20.337], [8.383, 8.509, 24.276], [6.592, 0.586, 20.985], [8.388, 4.513, 22.699], [1.387, 1.789, 22.88], [1.378, 9.76, 22.691], [10.032, 3.1, 20.9], [6.635, 9.801, 24.648], [10.456, 2.083, 17.358], [4.888, 9.762, 22.692], [10.138, 4.547, 24.656], [1.553, 9.685, 20.543], [3.133, 2.101, 24.705], [6.811, 5.789, 20.967], [4.836, 3.187, 19.15], [4.879, 4.511, 22.699], [4.882, 3.254, 24.28], [8.401, 5.655, 18.804], [6.634, 4.548, 24.65], [10.218, 6.71, 19.172], [5.532, 9.812, 16.862], [0.727, 10.331, 14.215], [3.088, 5.172, 20.98], [8.382, 7.038, 22.887], [10.135, 0.67, 23.172], [6.633, 2.107, 24.701], [1.383, 8.504, 24.276], [6.633, 0.672, 23.173], [3.136, 7.355, 24.708], [10.132, 9.799, 24.647], [8.384, 1.788, 22.885], [1.085, 7.838, 20.116], [6.683, 3.274, 20.842], [1.386, 3.253, 24.278], [1.383, 4.509, 22.696], [2.276, 0.954, 11.019], [8.797, 3.556, 16.521], [7.328, 8.486, 12.263], [7.496, 5.326, 15.315], [2.956, 7.013, 18.286], [3.944, 8.446, 14.215], [5.913, 6.075, 17.23], [8.245, 6.145, 13.174], [6.017, 9.608, 14.932], [9.384, 9.645, 14.771], [7.656, 0.102, 13.616], [4.915, 6.332, 19.445], [6.933, 8.616, 17.588], [1.322, 10.313, 16.042], [2.519, 0.799, 13.727], [6.806, 2.28, 17.198], [5.527, 10.325, 11.982], [2.466, 1.44, 17.547], [3.939, 5.151, 12.425], [9.657, 9.486, 17.195]]}, "structure_after_r2SCAN": {"cell_angstrom": [10.5, 10.5, 30.0], "elements": "O O Si O O O O O O Si Si O Si Si Si O O O Si O O O Si O O O Si Si O O Si O O O Si O Si O O Si O O O O O Si O Si O Si Si O O Si Si Si O O O O O Si O O O O Si Si O O O O Hf Hf O Hf O O Hf O Hf O O Hf Hf O Hf O Hf O O O O O O Hf O O O O O Hf O Hf O O Hf Hf O O Hf O O O O O O O O O Hf O O O O Hf O O Hf Hf Hf O O Hf O Hf Hf O O O O O Hf O O Ac O O Ac Pm O Ac O O Pm O O O O O O Ac Ac Ac", "tags": "10000100011111010100010000011110100100011101110110011100100100010010101011121212111122212122221111112211112121212221212212112212111122222222112211111111111111111111", "positions_angstrom": [[5.481, 4.234, 10.286], [2.27, 1.735, 8.483], [4.449, 5.534, 6.285], [8.019, 7.15, 5.292], [8.524, 3.012, 6.517], [1.531, 7.169, 10.883], [5.318, 6.712, 5.544], [0.569, 9.319, 8.733], [6.514, 10.289, 7.783], [3.021, 0.804, 9.581], [1.285, 7.336, 12.502], [5.858, 8.613, 9.851], [2.59, 1.596, 12.467], [5.795, 2.166, 15.702], [6.81, 8.898, 8.6], [9.744, 3.902, 13.644], [5.598, 1.404, 5.92], [8.332, 9.054, 9.219], [6.651, 0.181, 6.185], [6.735, 7.722, 7.49], [9.37, 0.597, 7.936], [6.897, 1.774, 14.578], [8.494, 4.187, 7.63], [1.124, 5.967, 8.408], [9.398, 8.479, 6.983], [2.342, 7.92, 7.261], [1.857, 1.486, 6.895], [9.639, 3.865, 10.26], [4.563, 1.184, 9.912], [2.347, 6.454, 13.376], [10.474, 2.757, 12.805], [7.057, 4.287, 8.33], [6.636, 2.091, 11.327], [2.818, 5.676, 6.191], [5.484, 4.293, 8.675], [4.664, 1.042, 16.006], [4.62, 2.615, 6.418], [8.17, 0.663, 5.748], [8.886, 5.684, 7.213], [5.874, 8.619, 11.482], [1.76, 8.832, 12.978], [4.739, 7.667, 12.07], [1.88, 10.378, 6.663], [2.71, 4.89, 10.345], [8.144, 4.303, 10.805], [1.449, 5.782, 10.011], [4.791, 5.529, 7.88], [5.818, 5.252, 15.608], [10.143, 1.269, 13.382], [1.972, 9.331, 7.896], [1.638, 6.504, 6.941], [10.057, 2.637, 11.202], [1.662, 2.934, 12.708], [6.712, 3.731, 11.285], [9.27, 1.555, 6.613], [6.573, 7.714, 5.87], [10.275, 7.132, 12.923], [0.367, 1.914, 6.336], [4.869, 4.063, 5.685], [6.353, 4.468, 12.628], [4.868, 2.918, 8.019], [9.285, 6.987, 6.331], [3.149, 9.836, 8.888], [4.91, 6.141, 14.584], [9.59, 3.572, 8.658], [6.321, 9.27, 5.398], [5.235, 1.255, 11.358], [9.541, 9.507, 8.239], [4.178, 2.09, 12.317], [3.066, 2.214, 6.098], [0.034, 5.146, 10.57], [0.346, 6.641, 5.94], [6.702, 6.724, 18.758], [8.326, 4.068, 20.412], [10.048, -0.1, 20.848], [3.07, 0.341, 23.003], [8.318, 0.155, 18.832], [8.319, 9.433, 22.525], [4.784, 9.594, 20.327], [6.568, 7.028, 24.538], [10.061, 1.435, 19.241], [8.386, 2.707, 18.846], [10.042, 5.338, 20.858], [6.449, 1.751, 19.08], [10.069, 5.589, 23.015], [3.065, 4.215, 24.488], [8.323, 2.924, 24.111], [3.871, 8.528, 16.498], [4.821, 8.176, 24.109], [5.176, 0.087, 18.553], [1.321, 6.705, 22.722], [4.818, 1.459, 22.718], [4.82, 6.707, 22.72], [3.067, 9.465, 24.471], [0.223, 7.149, 17.274], [8.098, 9.426, 20.395], [5.19, 3.687, 15.469], [0.846, -0.3, 18.668], [1.541, 2.225, 19.381], [8.748, 7.887, 19.316], [10.068, 7.027, 24.537], [3.07, 5.588, 23.015], [3.079, 0.125, 20.929], [1.235, 3.91, 20.399], [3.302, 8.616, 19.446], [1.051, 4.919, 18.674], [6.568, 5.591, 23.012], [4.96, 4.34, 20.373], [10.073, 1.774, 24.531], [6.334, 8.281, 20.159], [8.32, 8.179, 24.11], [6.526, 0.292, 20.825], [8.324, 4.183, 22.532], [1.324, 1.459, 22.713], [1.315, 9.43, 22.524], [9.98, 2.801, 20.754], [6.572, 9.471, 24.481], [10.386, 1.793, 17.221], [4.825, 9.432, 22.525], [10.074, 4.217, 24.489], [1.497, 9.372, 20.368], [3.069, 1.771, 24.538], [6.762, 5.482, 20.814], [4.761, 2.903, 18.992], [4.815, 4.181, 22.532], [4.819, 2.924, 24.113], [8.326, 5.346, 18.618], [6.57, 4.218, 24.483], [10.151, 6.415, 19.019], [5.48, 9.556, 16.688], [0.658, 10.125, 14.07], [3.019, 4.849, 20.819], [8.318, 6.708, 22.72], [10.071, 0.34, 23.005], [6.569, 1.777, 24.534], [1.32, 8.174, 24.109], [6.569, 0.342, 23.006], [3.072, 7.025, 24.541], [10.069, 9.469, 24.48], [8.321, 1.458, 22.718], [1.043, 7.523, 19.947], [6.621, 2.976, 20.675], [1.322, 2.923, 24.111], [1.32, 4.179, 22.53], [2.257, 0.891, 11.022], [8.809, 3.421, 16.431], [7.305, 8.381, 12.169], [7.419, 5.196, 15.246], [2.888, 6.705, 18.102], [3.881, 8.195, 14.148], [5.718, 5.806, 17.109], [8.273, 6.075, 13.129], [5.958, 9.35, 14.762], [9.294, 9.459, 14.591], [7.57, -0.122, 13.539], [4.846, 6.068, 19.346], [6.845, 8.317, 17.419], [1.201, 10.016, 15.887], [2.446, 0.684, 13.743], [6.734, 2.197, 17.052], [5.565, 10.264, 11.914], [2.419, 1.092, 17.376], [3.885, 4.938, 12.44], [9.561, 9.199, 17.028]]}, "notes_on_the_results": {"known_limit": "Where our DFT code holds a lanthanide's 4f shell in the core, it uses pslibrary's PAW files with an added f projector. That projector was set by agreement with VASP, so a repeat in VASP isn't wholly independent. "}, "run_times": ["melt and quench of 2 cells with the learned potential PET-MAD, 64 runs (164 atoms): 2,032 to 6,404 s each on 4 vCPUs (AMD EPYC, Intel Xeon).", "r²SCAN relaxation in our DFT code, 127 runs (164 atoms): 385 to 2,608 s each on 16 vCPUs (AMD EPYC, Intel Xeon).", "HSE06 single point in our DFT code, 4 runs (164 atoms): 927 to 1,540 s each on 16 vCPUs (AMD EPYC)."]}